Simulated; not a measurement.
{"property": "adsorption energy", "adsorbate": "ReF6", "adsorbate_name": "rhenium hexafluoride", "adsorbate_formula": "F6Re", "surface": "bare Cu(111)", "series": ["Adsorption of the compounds MF6 on bare Cu(111), changing the central atom M", "Adsorption of ReF6 on the metals, nitrides and oxides that meet in selective deposition, changing the surface"], "definition": "The energy of the slab with one adsorbate, less those of the relaxed clean slab and the free adsorbate, so that a negative one means binding. It has no zero-point, thermal or spin–orbit term.", "method": "Plane-wave PAW DFT, with a dipole correction and Gaussian smearing of 0.2 eV, extrapolated to none. r²SCAN+rVV10 relaxed the slabs at a cutoff of 570 eV with a shifted 2×2 mesh, and their energies are single points with a shifted 4×4 mesh. rev-vdW-DF2 and vdW-DF2 each relaxed the lowest structure and its references again, with no search of its own (so a looser form may be lower in it) and with the slab scaled to its own lattice, at 510 eV (570 for vdW-DF2). The free adsorbate is in a box, at Γ with 0.01 eV of smearing. The DFT code's cutoffs are the middle of a smooth edge, and its single points have its search for lower electronic states. Its runs with the adsorbate are spin-polarised, with a free moment.", "slab": "The slab was cut from the bulk crystal, with 4 atomic layers. The lowest 2 are held at the bulk's places. Its cell has 64 Cu, and one adsorbate on one side, which is 1.14 per nm².", "search": "The learned potential PET-MAD with D3 and another learned potential proposed poses from 240 starts and 48 further moves. DFT took a few steps in 9 trials, and went on to relax 3. The search was for the whole molecule, and didn't look for its reactions, whose products may lie much lower. Starts were put in contact, so a barrier may lie between the gas and a structure here.", "known_errors": "Against 16 measured energies of NH₃ and small organic molecules on Cu, Ag, Au and Pt, r²SCAN+rVV10 failed our check. It missed them by 0.22 eV on average (31% of their mean), always binding too strongly, and changes between like cases by 0.22 eV (42%). The other methods' errors in the energies were 11% in rev-vdW-DF2, 34% in vdW-DF2 and 55% in RPBE (4 cases). None of those adsorbates had F or Re. Against the RPA on its own structures, on Cu, Ru, Mo and TiN, r²SCAN+rVV10 bound molecules more strongly by 0.42 eV on average (44%, in 38 cases), and atoms and radicals by 0.45 eV (12%, in 17). rev-vdW-DF2 did so by 21% and 13%. In 70 random cases, two searches that were at least as thorough as this one differed by over 0.05 eV in five (by up to 1.2 eV, or about 50%), and in a sixth only one of them found a minimum with the molecule whole. So a lower structure is missed in a few per cent or more. In 25 cases, 1.3 to 2 times the area moved the energy by 0.02 eV on average (1%), and 0.19 at most. On ten metallic faces two more held layers moved CO's and O's energies by 0.06 eV on average (2%), and by 0.13 at most.", "adsorption_energy_eV": {"r²SCAN+rVV10": -1.78, "rev-vdW-DF2": -1.21, "vdW-DF2": -1.52}, "agreement": "The 3 functionals agree on the sign. They span 0.57 eV, or 32% of r²SCAN+rVV10's value.", "log10_of_the_desorption_rate_per_s": {"about": "Only an estimate, which takes the binding energy for the barrier. Its prefactor of 1e16 per second is assumed, and could be off by two or three powers of ten. Each 0.1 eV of error in the energy is about another, and r²SCAN+rVV10 mostly binds too strongly, so the true rate is probably higher, and may lie outside the range. A reaction may come first.", "150 °C": {"r²SCAN+rVV10": -5, "range_over_the_functionals": [-5, 2]}, "300 °C": {"r²SCAN+rVV10": 0, "range_over_the_functionals": [0, 5]}}, "in_r²SCAN+rVV10": {"geometry": {"about": "A bond here is a distance within 0.4 Å of the sum of two covalent radii, or 0.3 Å with H.", "binding": "3 of its F are each bonded to 1 Cu of the surface.", "bonds_to_the_surface": {"adsorbate F (which had bonds to 1 Re) to surface Cu": {"ang": [2.04, 2.05, 2.07], "bond_index_ICOBI": [0.1, 0.1, 0.09]}}, "height_of_its_lowest_F_over_the_outermost_Cu_ang": 2.09, "its_most_changed_bonds_free_and_adsorbed_ang": {"Re–F": [[1.837, 1.978], [1.837, 1.974], [1.837, 1.96], [1.837, 1.859]]}, "largest_move_in_the_slab_but_for_H_ang": {"Cu": 0.06}, "shortest_distance_to_its_periodic_images_ang": 7.3}, "parts_of_the_energy_eV": {"straining_the_slab": 0.06, "straining_the_adsorbate": 0.88, "joining_the_two_in_those_shapes": -2.72}, "rVV10's_term_within_the_whole_eV": -0.35, "bader_charges_e": {"net_on_the_adsorbate's_atoms": -1.02, "at_its_closest_bonds_before_and_after": {"adsorbate F (which had bonds to 1 Re)": [-0.54, -0.7], "surface Cu": [-0.03, 0.18]}}, "dipole_of_the_free_adsorbate_debye": 0.0, "work_function_clean_and_covered_eV": [4.93, 6.39], "d_band_centre_of_the_clean_site_from_the_fermi_level_eV": {"Cu": -2.61}, "moments_muB": {"free_adsorbate": 1.0, "clean_slab": 0.0, "slab_with_the_adsorbate": 2.2, "of_which_on_the_adsorbate_by_hirshfeld": 2.18}, "structure": {"about": "In Å, from the slab's nearest atom, with z along the outward normal.", "cell_ang": [[10.07, 0.0, 0.0], [-5.035, 8.721, 0.0], [0.0, 0.0, 27.0]], "adsorbate": ["Re -1.29 0.73 3.29", "F -1.28 -0.92 4.13", "F -1.31 2.26 2.07", "F 0.01 1.53 4.34", "F -2.60 1.52 4.34", "F 0.06 0.00 2.04", "F -2.64 -0.01 2.05"], "nearest_atoms_of_the_slab": ["Cu 0.00 0.00 0.00", "Cu -2.58 0.00 0.00", "Cu -1.29 2.24 0.00", "Cu 2.51 0.02 -0.06", "Cu -5.09 0.02 -0.06", "Cu -3.82 -2.18 -0.06", "Cu 1.24 -2.18 -0.06", "Cu -2.56 4.40 -0.06", "Cu -0.02 4.40 -0.06", "Cu 1.25 2.22 -0.07", "Cu -3.83 2.22 -0.07", "Cu -1.29 -2.19 -0.07"]}}, "as_the_other_functionals_relaxed_it": {"rev-vdW-DF2": {"lattice_longer_by_percent": 1.3, "bond_from_its_F_to_Cu_ang": 2.14}, "vdW-DF2": {"lattice_longer_by_percent": 5.4, "bond_from_its_F_to_Cu_ang": 2.18}}, "orbital_levels_from_the_vacuum_eV": {"about": "An empty level within 1.2 eV of the vacuum is left out.", "r²SCAN+rVV10": {"free_adsorbate": {"highest_filled": -7.23, "lowest_empty": -6.64}}}, "runs_below": "They are those on the slab with its adsorbate, and any that ran out of memory. The references' had like inputs, and are left out with their warnings. The first steps were stopped after six on purpose, which the DFT code can call a failure.", "run_times": ["relaxations with a learned potential, and not DFT (71 atoms): 23 s on one shared H100.", "search for poses with the learned potential PET-MAD-S 1.6.0 and D3 (71 atoms): 1,204 s on 16 vCPUs (AMD EPYC).", "r²SCAN+rVV10 first steps from several poses in the DFT code, 3 runs (71 atoms): 623 to 3,842 s each on 8 vCPUs (Intel Xeon).", "r²SCAN+rVV10 relaxation, 3 runs (71 atoms): 532 to 992 s each on 8 vCPUs (AMD EPYC, Intel Xeon).", "r²SCAN+rVV10 single point (71 atoms): 1,038 s on 32 vCPUs (AMD EPYC).", "rev-vdW-DF2 relaxation (71 atoms): 236 s on 8 vCPUs (AMD EPYC).", "rev-vdW-DF2 single point (71 atoms): 197 s on 32 vCPUs (AMD EPYC).", "vdW-DF2 relaxation (71 atoms): 312 s on 8 vCPUs (AMD EPYC).", "vdW-DF2 single point (71 atoms): 291 s on 32 vCPUs (AMD EPYC)."]}